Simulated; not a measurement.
{"film": "amorphous InGaZnO₄", "defect": "one H in an oxygen vacancy", "method": "Plane-wave PAW DFT in VASP 6.6.1, with the potentials In_d, Ga_d_GW, Zn, O and H, at 450 eV, in a periodic amorphous cell of about 72 metal atoms, made self-consistent at the one k-point (¼, ¼, ¼). Each run begins with a rough one in PBEsol, which in a charged cell gives a BRMIX warning, as it starts from neutral atoms. Every run is a single point at a structure that r²SCAN relaxed in our DFT code, in a cell that a learned potential had quenched. A defect's structure is a minimum from a search about one site. It needn't be the lowest there, nor its charge the stable one. The cell has one defect for about 100 O, and a uniform background cancels any charge. Its O are matched to the perfect film's by the least movement, which also names any vacant site, and a distance from the defect is from the nearest of that site and its H. r²SCAN and LAK are meta-GGAs, and HSE06 is a screened hybrid. A quadrupole coupling, as NMR sees it, is C_Q = eQV_zz/h, where V_zz is the largest principal value in size of the electric field gradient at the nucleus, with the atoms at rest and no spin. η is that tensor's asymmetry, from 0 to 1, and near 1 the sign of C_Q means little. Q is 2.85783 for ²H, −25.58 for ¹⁷O, 772 for ¹¹⁵In, 107 for ⁷¹Ga and 122 for ⁶⁷Zn, in mb (Pyykkö, Mol. Phys. 116, 1328, 2018), the last good to 8%. The cores are frozen, so their polarisation is left out. The atoms described are any H, any hydroxyl's O, the nearest metal to any H on metal and, where electrons are trapped, the nearby metal or pair of metals whose spheres gain most s electrons in r²SCAN. Beside an H, those must also match the metals that hold the electrons in our DFT code. If that leaves no O or no metal, the most changed one is added, which is that within 4 Å whose 1s level the defect moves most, up or down. In, Ga and Zn count as bonded to O within 2.65, 2.35 and 2.5 Å, and to H within 2.45, 2.2 and 2.25, and H to O within 1.3.", "film's_making": "The film is modelled by 8 cubic, periodic and stoichiometric cells of 168 atoms, with no surface and no hydrogen of their own. A learned potential cooled each from a melt, at 10 K/ps from 1,900 to 700 K, at no pressure. r²SCAN relaxed the cells to zero pressure, though a cube keeps a shear stress of about 1 GPa, and aged them: it put a vacancy (neutral, and +2) or a proton at each O, or a hydride beside each metal atom, relaxed, undid that and relaxed again, and kept any form that was over 0.04 eV lower with no O–O or metal–metal bond. A wider search can still find lower ones. A sputtered or ALD film isn't made so, and its structure may differ.", "known_errors": "Against PySCF's r²SCAN with all electrons in 11 small molecules, the gradients at In, Ga and Zn were on average 10 to 12% too small with the usual potentials, and 2 to 4% with semicore ones, which free the next s and p shells. With either they were about 4% too small at O, and 3% too large at H. In four cells of amorphous InGaZnO₄, semicore potentials raised In's by 10%, Ga's by 9% and Zn's by 4%. No value here is corrected for that. In five defects' cells with the usual potentials, a cutoff of 600 eV or four k-points moved an element's in r²SCAN by under 1% on average. No larger cell was tried, and no second code has repeated a film.", "lab_check": "Against seven measured couplings of Zn, Ga and O in crystalline oxides and hydroxides, r²SCAN's median miss was 20%, which misses our bar of 15%, LAK's 20% and HSE06's 18%. r²SCAN's were 20 to 26% too small at three Ga, 43% at the one Zn, and up to 17% too large at three O. With semicore potentials, which we tried afterwards, its median miss was 18%. We found none at In or H, or in a film.", "series": "Quadrupole couplings: single H atoms in oxygen vacancies in amorphous InGaZnO₄", "cell": {"name": "cell 8, site 155", "atoms_with_no_defect": "In24 Ga24 Zn24 O96", "side_Å": 12.92, "film's_density_g/cm³": 5.84}, "charge": "+1", "hydrogen_is": "H on metal", "metals_about_the_vacant_site_in_the_perfect_film": "In3Zn", "atoms_within_4_Å_of_the_defect_or_described_below,_by_their_numbers_in_this_cell,_xyz_in_Å": "the vacant site: -0.34 0.04 0.28; H 167: 0.00 0.00 0.00; In 23: 1.34 -1.22 0.10; In 21: -0.97 0.95 -1.74; In 8: -2.43 -1.07 0.29; Zn 65: -0.99 0.55 2.58; O 112: 0.78 -0.36 2.67; O 118: -1.67 -1.07 -1.84; O 160: -0.98 -2.59 0.07; O 115: -2.73 1.01 -0.57; O 150: -0.43 2.77 -0.75; O 96: -1.53 2.26 1.88; O 106: 2.92 -0.14 -0.81; Zn 67: 0.16 2.91 1.18; O 155: 0.76 0.58 -2.94; O 108: -2.68 -0.48 2.27; O 102: 1.24 -2.52 -1.66; O 89: 1.91 2.08 1.75; Ga 31: -0.65 -2.68 -1.89; Zn 68: 3.06 1.61 0.23; Ga 30: 2.56 0.74 -2.41; O 154: 2.43 -2.39 1.30; Zn 69: -2.65 2.90 0.21; O 86: 2.41 2.41 -1.42; Ga 41: 2.02 0.94 3.19", "nuclei": [{"nucleus": "²H of atom 167", "is": "an H on metal", "neighbours_(and_how_many_O_each_metal_has)": "In at 1.81 Å (3 O), In at 2.21 Å (5 O); nearest O at 2.70 and 2.77 Å", "C_Q_MHz": {"r²SCAN": 0.049, "LAK": 0.051, "HSE06": 0.05}, "η": {"r²SCAN": 0.14, "LAK": 0.14, "HSE06": 0.16}}, {"nucleus": "¹⁷O of atom 115", "is": "the most changed O within 4 Å", "neighbours_(and_how_many_O_each_metal_has)": "Zn at 2.05 Å (5 O), In at 2.12 Å (5 O), In at 2.18 Å (5 O), In at 2.27 Å (5 O)", "from_the_defect_Å": 2.72, "in_the_perfect_film": "Zn at 2.02 Å (5 O), In at 2.12 Å (6 O), In at 2.12 Å (5 O), In at 2.34 Å (6 O)", "moved_from_there_Å": 0.12, "in_the_perfect_film_in_r²SCAN": {"C_Q_MHz": -1.91, "η": 0.48}, "C_Q_MHz": {"r²SCAN": 1.44, "LAK": 1.39, "HSE06": 1.53}, "η": {"r²SCAN": 0.73, "LAK": 0.77, "HSE06": 0.66}}, {"nucleus": "¹¹⁵In of atom 23", "is": "the nearest metal to an H on metal", "neighbours": "O at 1.99, 2.12 and 2.20 Å; H at 1.81 Å; nearest metal Ga at 3.17 Å", "from_the_defect_Å": 1.81, "in_the_perfect_film": "O at 2.00, 2.06, 2.13 and 2.22 Å; nearest metal Ga at 3.20 Å", "moved_from_there_Å": 0.09, "in_the_perfect_film_in_r²SCAN": {"C_Q_MHz": -340, "η": 0.55}, "C_Q_MHz": {"r²SCAN": -364, "LAK": -363, "HSE06": -382}, "η": {"r²SCAN": 0.42, "LAK": 0.42, "HSE06": 0.42}}], "other_atoms_within_4_Å": {"columns": "the atom (and its neighbours), its distance from the defect in Å, C_Q in MHz in the perfect film in r²SCAN, the same here in r²SCAN, LAK and HSE06, and η here in r²SCAN", "rows": ["In 21 (5 O and 1 H, was 6 O) 2.21 126 211 209 223 0.52", "In 8 (5 O, was 6 O) 2.36 140 -136 -135 -146 0.82", "Zn 65 (4 O, was 5 O) 2.44 -14.7 22.2 22.6 22.7 0.76", "O 112 (InGaZn) 2.67 3.48 3.21 3.09 3.34 0.70", "O 118 (In2Ga2) 2.70 2.43 1.96 1.89 2.06 0.62", "O 160 (In2Ga) 2.71 2.89 2.93 2.72 3.15 0.11", "O 150 (InGaZn2) 2.90 3.81 4.01 3.70 4.20 0.26", "O 96 (Zn4) 2.98 3.42 3.58 3.34 3.72 0.17", "O 106 (InGaZn) 3.03 -4.22 -4.06 -3.93 -4.20 0.61", "Zn 67 (4 O) 3.05 -14.0 -15.0 -15.3 -15.7 0.68", "O 155 (In2Ga2) 3.09 1.74 1.88 1.71 2.03 0.92", "O 108 (In2Zn2) 3.11 3.76 4.03 3.72 4.27 0.70", "O 102 (In2GaZn) 3.27 -2.94 -2.90 -2.75 -3.05 0.63", "O 89 (GaZn3) 3.32 -2.44 -2.32 -2.22 -2.40 0.63", "Ga 31 (5 O) 3.34 -21.9 -21.8 -22.0 -22.5 0.20", "Zn 68 (4 O) 3.47 18.7 19.8 20.2 20.1 0.63", "Ga 30 (5 O) 3.59 -19.4 -19.4 -19.5 -20.2 0.42", "O 154 (In2Zn) 3.64 5.11 4.85 4.51 5.09 0.63", "Zn 69 (5 O) 3.68 30.7 30.5 31.3 31.0 0.65", "O 86 (Ga2Zn) 3.69 3.82 3.85 3.63 3.99 0.82", "Ga 41 (4 O) 3.85 11.1 -12.2 -12.1 -12.6 0.59"]}, "run_times": ["r²SCAN ground state, with core levels and field gradients, in VASP, 2 runs (168 atoms): 475 to 492 s each on 16 vCPUs (AMD EPYC, Intel Xeon).", "LAK ground state, with core levels and field gradients, in VASP (168 atoms): 934 s on 16 vCPUs (Intel Xeon).", "HSE06 ground state, with core levels and field gradients, in VASP (168 atoms): 4,063 s on 16 vCPUs (Intel Xeon)."]}